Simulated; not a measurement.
{"formula": "SrMoSiO5", "space_group": "C2/c", "property": "surface energy and band edges", "of": {"face": "(1 1 0)", "terminations": ["SiO, with O at 0.36 Å beneath it as cut", "Sr, with O at 0.29 Å beneath it as cut"]}, "method": {"name": "r²SCAN+U (U = 2.7 eV on Mo) on a slab, with HSE06 for the band edges that are marked so", "program": "dft", "known_error": "Magnets with a gap are untested, and on ten faces of other crystals ionisation energies were on average 0.8 eV too low in r²SCAN and 0.4 eV off in HSE06, and up to 1.7 and 1.1 too low. No slab in those tests had a U."}, "notes": ["The slab was started in the crystal's magnetic order, and no other was tried at the face.", "The band edges are the crystal's own, and leave out the face's states in the gap, which either side may hold.", "The moments are sizes, for each element's outermost atoms, however deep those lie. Each is within a sphere whose radius is about 0.4 of its atom's shortest bond, so a change in that bond at the face changes the value by that alone.", "The cut breaks 15.0 Sr–O (2.46 to 2.72 Å), 2.5 Mo–O (2.08 Å) and 2.5 Si–O (1.64 Å) bonds per nm², besides 2.5 Sr–O (3.35 Å) contacts, for the two new faces together.", "The slab's two sides differ, so its energy and stress are their means, and any pair of numbers is in the order of the terminations.", "The slab is bare and stoichiometric. A learned potential (PET-OMat) chose its cut and starting positions, from which r²SCAN+U relaxed it, with its middle held. A reconstruction may have been missed.", "The remaining notes are on the crystal's structure and ground state.", "The gap in r²SCAN+U may be too narrow, but a U on Mo or W can also open a gap in a crystal that is really a metal.", "r²SCAN+U can choose the wrong magnetic order, or give one to a crystal that really has none."], "caution": "Some of these results are doubtful; see the notes after them.", "values": {"mean_surface_energy_J_per_m2": 1.22, "ionisation_energy_eV": [6.58, 1.91], "electron_affinity_eV": [5.54, 0.87], "ionisation_energy_hse06_eV": [6.46, 1.68], "electron_affinity_hse06_eV": [5.18, 0.4], "filled_surface_states_above_valence_top_eV": 0.22, "empty_surface_states_below_conduction_bottom_eV": 0.16, "mean_tensile_surface_stress_averaged_over_directions_N_per_m": -0.8, "outer_atoms_move_out_from_slab_middle_A": [{"Si": -0.9, "O": 0.03}, {"Sr": -0.37}], "moment_within_spheres_of_topmost_atoms_μB": [{"Mo": {"least": 0.58, "greatest": 1.56}}, {"Mo": {"least": 0.62, "greatest": 1.53}}], "their_moment_within_spheres_in_the_crystal_μB": [{"Mo": 1.07}, {"Mo": 1.07}]}, "structure": {"cell": {"a": 6.795, "b": 9.088, "c": 7.295, "beta": 114.25}, "sites": [["Sr", "4e", 0, 0.3338, 0.25], ["Mo", "4a", 0, 0, 0], ["Si", "4e", 0, 0.6852, 0.25], ["O", "4e", 0, 0.0629, 0.25], ["O", "8f", 0.0975, 0.2145, 0.6197], ["O", "8f", 0.1838, 0.4258, 0.9045]], "relaxed_in": "r²SCAN+U (U = 2.7 eV on Mo)", "starting_structure": "a calculated one from the Alexandria database", "slab": {"atoms": 96, "thickness_A": 15.4, "surface_cell": {"a": 7.3, "b": 11.35, "gamma": 75.8}}}, "ground_state": {"method": "r²SCAN+U", "program": "dft", "energy_above_hull_meV_per_atom": 2, "magnetic_order": "antiferromagnetic"}, "notes_on_the_results": {"notes": ["Relaxing forms new Si–O bonds of 1.77 Å in place of severed ones.", "It moves Si atoms by up to 1.2 Å, so the values are of a face that has rearranged, and may no longer end as it was cut.", "The lowest of the face's empty states lies only 1.04 eV under the lower of the two vacuum levels. If it's on that side, it may reach well outside the face.", "In HSE06 the crystal and the slab may have their open shells in different states, so its band edges are less sure.", "In the slab's middle, the orbitals that have a U started from the crystal's own filling. Near its faces they went on from a thinner slab's, which had started from that too. The free atoms were slightly shaken. Some or all of the outer Mo ions ended in another filling than the crystal's. The outer ions' other fillings weren't searched, and one may lie lower.", "Another cut of this face, which the learned potential puts about as low or lower, wasn't calculated to the end or failed a check."]}, "run_times": {"this_property": ["The learned potential PET-OMat, first guess at the structure, which DFT may not use (32 atoms): 8 s on 4 vCPUs (Intel Xeon).", "The learned potential PET-OMat, screening and relaxations of candidate slabs, 4 runs: from 2.8 min (at most 96 atoms, 1 face) to 11 min (at most 96 atoms, 10 faces) on 16 vCPUs (AMD EPYC), summing to 25 min.", "r²SCAN+U relaxation in a fixed cell, 11 runs (spin-polarised): from 47 s (32 atoms, 30 k-points, 6 steps) to 11 min (160 atoms, 6 k-points, cell with vacuum, 7 steps) on 16 vCPUs (AMD EPYC), summing to 39 min.", "r²SCAN+U single point, 21 runs (spin-polarised): from 13 s (32 atoms, 36 k-points) to 21 min (96 atoms, 40 k-points, cell with vacuum) on 16 vCPUs (AMD EPYC), summing to 76 min.", "r²SCAN+U single point with band energies, 4 runs (spin-polarised): from 12 s (32 atoms, 3×3×3 k-mesh, bands at 1 k-point) to 16 min (160 atoms, 12 k-points, bands at 17 k-points, cell with vacuum) on 16 vCPUs (AMD EPYC), summing to 28 min.", "HSE06 single point with band energies, 2 runs (32 atoms, 3×3×3 k-mesh, bands at 5 k-points, spin-polarised): 67 to 89 s each on 16 vCPUs (AMD EPYC).", "PBEsol+U single point, 2 runs (32 atoms, 8 k-points, spin-polarised): 11 to 13 s each on 4 vCPUs (AMD EPYC).", "PBEsol+U search for the lowest filling of the orbitals (32 atoms, 8 k-points, spin-polarised, light settings): 1.7 min on 4 vCPUs (AMD EPYC).", "HSE06 single point, unfinished (64 atoms, 6 k-points, spin-polarised, cell with vacuum): 13 h on 16 vCPUs (AMD EPYC).", "HSE06 single point, unfinished (96 atoms, 6 k-points, spin-polarised, cell with vacuum): 5.1 h on 32 vCPUs (AMD EPYC).", "HSE06 single point (64 atoms, 6 k-points, spin-polarised, cell with vacuum): 74 min on 32 vCPUs (AMD EPYC).", "Together these used 448 vCPU-hours.", "These runs were for 4 cuts of its faces together."]}}